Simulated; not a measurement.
{"material": "amorphous B₄₆Al₂₈Si₂₆ oxynitride with 50% N", "nominal_atomic_percent": {"Al": 12.15, "B": 19.97, "N": 28.3, "O": 28.3, "Si": 11.28}, "how_its_cells_were_made": "The learned potential PET-MAD-S 1.6 cooled 6 melts of about 99 atoms (starting temperature 3900 to 4300 K) at 110 to 120 K/ps, with its pressure corrected to DFT's, to 45% of their starting temperature, and then to 300 K in a few ps. VASP, in r²SCAN+rVV10 without spin, then relaxed each glass's atoms and volume at 0 K. Springs kept the hot anions from pairing. So fast a quench leaves more disorder than a real glass has, and the composition may really crystallise or unmix.", "caution": "Some of these results are doubtful; see the notes after them.", "cell": "Number 1 of 6. One cell's values scatter about the glass's.", "atoms_in_the_cell": {"Al": 12, "B": 20, "N": 28, "O": 28, "Si": 11}, "structure": {"method": "A learned potential's quench, last relaxed in r²SCAN+rVV10 by our DFT code.", "cubic_cell_side_angstrom": 10.321, "positions_angstrom": {"Al": [[1.35, 4.86, 2.87], [5.71, 2.12, 9.63], [5.28, 9.56, 9.13], [9.9, 1.85, 5.99], [1.14, 5.22, 10.08], [5.89, 4.56, 4.63], [2.81, 0.71, 2.21], [3.18, 6.6, 1.84], [0.41, 9.57, 2.16], [6.77, 6.02, 1.85], [6.3, 9.03, 5.82], [8.65, 5.07, 3.9]], "B": [[3.12, 1.38, 9.74], [2.27, 8.72, 0.25], [9.87, 5.54, 7.94], [7.45, 5.68, 6.65], [6.25, 7.51, 7.99], [0.74, 0.93, 4.5], [0.96, 2.28, 3.27], [1.92, 6.24, 7.79], [2.94, 0.94, 7.45], [5.0, 4.22, 0.0], [7.79, 8.89, 8.42], [1.63, 2.79, 0.91], [4.57, 2.45, 6.04], [7.23, 1.17, 5.57], [5.16, 6.78, 5.93], [3.39, 5.8, 4.47], [4.81, 8.28, 2.65], [2.15, 8.82, 8.13], [7.82, 2.47, 3.55], [6.07, 3.32, 2.22]], "N": [[0.94, 3.42, 10.12], [8.41, 5.41, 7.67], [9.77, 2.15, 7.77], [2.33, 7.59, 7.39], [4.47, 0.79, 9.57], [0.68, 2.39, 4.68], [4.64, 5.74, 5.12], [8.87, 9.77, 8.56], [10.11, 8.51, 3.49], [6.51, 9.03, 7.7], [0.09, 0.14, 5.5], [6.57, 2.08, 2.9], [6.19, 4.58, 2.83], [1.23, 3.2, 2.27], [9.97, 5.96, 9.34], [2.26, 1.57, 8.59], [4.7, 8.16, 5.79], [5.23, 9.74, 2.54], [5.83, 7.53, 1.93], [6.31, 6.54, 6.86], [3.7, 1.67, 6.53], [1.45, 9.02, 9.39], [2.56, 5.68, 8.91], [3.27, 7.73, 0.34], [2.67, 1.81, 0.74], [2.9, 9.81, 7.37], [0.74, 5.49, 7.13], [1.1, 0.77, 3.08]], "O": [[5.59, 3.06, 5.49], [10.29, 7.55, 5.83], [6.53, 9.47, 0.04], [9.8, 9.07, 0.78], [4.47, 5.45, 0.39], [5.52, 3.22, 0.92], [5.12, 3.75, 9.09], [0.11, 5.35, 4.22], [3.93, 1.41, 3.44], [6.19, 0.43, 4.96], [5.06, 7.49, 8.85], [10.31, 1.0, 9.98], [3.66, 7.75, 3.07], [8.62, 3.48, 3.21], [2.28, 6.24, 5.14], [7.42, 5.6, 0.27], [7.36, 1.77, 9.28], [8.21, 6.55, 2.98], [2.08, 9.46, 1.45], [7.52, 1.0, 6.85], [3.09, 5.25, 3.22], [7.87, 9.24, 2.4], [7.62, 7.53, 8.87], [2.09, 8.88, 4.92], [7.62, 8.38, 4.87], [1.54, 5.88, 1.42], [8.16, 1.87, 4.82], [7.55, 5.08, 5.33]], "Si": [[6.5, 9.06, 1.56], [8.44, 1.16, 8.27], [5.43, 0.85, 3.41], [3.11, 8.58, 6.16], [0.45, 8.89, 5.0], [0.7, 2.16, 9.01], [3.82, 6.59, 9.56], [8.31, 6.04, 9.33], [10.21, 9.72, 9.71], [8.45, 8.18, 3.49], [0.74, 6.14, 5.58]]}}, "density": {"method": "The volume that VASP's r²SCAN+rVV10 gave after the learned potential's quench.", "known_error": "It was 4% from the measured density (root mean square) in 45 oxide glasses and dense films.", "g_per_cm3": 2.55}, "thermal_conductivity": {"method": "Calculated by the harmonic theory of Allen and Feldman, in r²SCAN+rVV10 without spin, by our plane-wave PAW DFT code. That relaxed the cell's atoms again at its volume, to 0.003 eV/Å, and found its force constants by perturbation theory, at 500 eV and Γ. They were interpolated to 4×4×4 wavevectors, with the long-ranged forces of the Born charges. A mode's diffusivity sums its couplings to the others by the heat flux, and we gave that sum's delta function a Gaussian's standard deviation of 1.9 meV, which is four spacings of the lower half of the modes. The modes have Bose–Einstein statistics, and the structure is frozen at every temperature. Anharmonicity, the long free paths of sound waves, any electrons' heat and a film's interfaces are left out.", "known_error": "It usually reads low, and it failed its check on films. For about 55 bulk oxide glasses at room temperature, it gave a median 0.8 of the measured value, and 0.65 to 1.1 for eight in ten. About a quarter of those were measured as diffusivities, which we multiplied by our own heat capacities. For 19 oxide and nitride films the median was 0.8 too, but that range was 0.5 to 1.6, and it predicted the changes between one laboratory's films no better than assuming none. In–Zn and In–Ga–Zn oxides read 0.45 to 0.75, and no oxide of Hf or Zr could be checked. Other temperatures are nearly unchecked, and the cold values can be much lower still, as Si₃N₄'s was at 100 K.", "at_300_k_w_per_m_k": 1.05, "along_x_y_and_z_at_300_k_w_per_m_k": [1.12, 0.886, 1.14], "by_temperature_w_per_m_k": {"100 K": 0.425, "150 K": 0.649, "200 K": 0.821, "250 K": 0.949, "300 K": 1.05, "400 K": 1.18, "500 K": 1.27, "600 K": 1.32}}, "dielectric_response": {"method": "Perturbation theory in r²SCAN+rVV10 by our DFT code, on a shifted 2×2×2 mesh, with the ions' part from the harmonic modes at Γ. One soft mode can dominate that part in a cell.", "known_error": "These weren't themselves checked against measurements. In 356 oxide cells both constants were a median 2% above those of a method in VASP, whose static constant erred by about 25% against measured oxides. That one was 1.6 to 1.8 times too high for five of nine films with much La or Zr, and only 0.4 to 0.6 of the four highest measured constants, those of Nb₂O₅, SrTa₂O₆, LaLuO₃ and a bismuth borate.", "electronic_dielectric_constant": 3.11, "static_dielectric_constant": 6.64, "mean_born_charges_e": {"Al": 2.83, "B": 2.02, "N": -2.07, "O": -1.84, "Si": 3.19}}, "notes_on_the_results": {"caution": ["In this cell, as last relaxed in r²SCAN+rVV10 by our DFT code, boron has only two neighbours within 2 Å at 1 of 20 sites. The learned potential's fast quench often leaves such atoms, which a real glass needn't have. In r²SCAN+rVV10, cells with them typically have a harmonic mode at 1,800 to 2,100 cm⁻¹, which cells without them lack."]}, "run_times": ["r²SCAN+rVV10 relaxation, perturbation theory with a field and Allen–Feldman sums in our DFT code (99 atoms): 317 s on 16 vCPUs (AMD EPYC)."]}